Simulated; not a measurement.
{"formula": "La2RhCuZn4", "space_group": "Amm2", "property": "surface energy and work function", "of": {"face": "(0 0 1)", "terminations": ["La, with 2 Zn at 0.92 Å and Rh at 1.42 Å beneath it as cut", "La, with 2 Zn at 0.95 Å and Cu at 1.59 Å beneath it as cut"]}, "method": {"name": "r²SCAN on a slab", "program": "dft", "known_error": "In our r²SCAN tests, work functions were 0.2 eV too low on average and up to 0.7 (37 faces of 16 crystals), and five elements' mean surface energies within 21% of measurement; compounds' are untested."}, "notes": ["The surface stress is rough: in our test on one face of a metal, it went from 0.8 to 1.9 N/m with the mesh and the thickness.", "The slab's two sides differ, so its energy and stress are their means, and any pair of numbers is in the order of the terminations.", "The slab is bare and stoichiometric. A learned potential (PET-OMat) chose its cut and starting positions, from which r²SCAN relaxed it, with its middle held. A reconstruction may have been missed, and no other thickness was tried."], "structure": {"cell": {"a": 7.386, "b": 4.233, "c": 9.88}, "sites": [["La", "2a", 0, 0, 0], ["La", "2b", 0.5, 0, 0.1224], ["Rh", "2a", 0, 0, 0.2666], ["Cu", "2b", 0.5, 0, 0.8387], ["Zn", "4c", 0.1989, 0, 0.7153], ["Zn", "4c", 0.3096, 0, 0.4043]], "relaxed_in": "r²SCAN", "starting_structure": "a calculated one from the Open Quantum Materials Database", "slab": {"atoms": 24, "thickness_A": 14.8, "surface_cell": {"a": 4.23, "b": 7.39, "gamma": 90.0}}}, "values": {"mean_surface_energy_J_per_m2": 1.06, "work_function_eV": [2.46, 2.55], "mean_tensile_surface_stress_averaged_over_directions_N_per_m": 1.4, "outer_atoms_move_out_from_slab_middle_A": [{"La": -0.05}, {"La": -0.1}]}, "ground_state": {"method": "r²SCAN", "program": "dft", "energy_above_hull_meV_per_atom": 16, "magnetic_order": "none"}, "notes_on_the_results": {"notes": ["The cut breaks 25.6 La–Zn (3.33 to 3.34 Å), 6.4 La–La (3.89 Å), 6.4 Zn–Zn (3.18 Å), 3.2 La–Cu (2.80 Å) and 3.2 La–Rh (2.63 Å) bonds per nm², for the two new faces together.", "Another cut of this face gives 1.1 J/m², as the mean of its two sides."]}, "run_times": {"this_property": ["The learned potential PET-OMat, first guess at the structure, which DFT may not use (8 atoms): 9 s on 4 vCPUs (Intel Xeon).", "The learned potential PET-OMat, screening and relaxations of candidate slabs, 3 runs (at most 112 atoms): from 30 s (1 face) to 4.0 min (14 faces) on 16 vCPUs (AMD EPYC), summing to 5.4 min.", "r²SCAN relaxation in a fixed cell, 5 runs (cell with vacuum): from 27 s (16 atoms, 81 k-points, 6 steps) to 1.8 min (32 atoms, 36 k-points, 7 steps) on 16 vCPUs, summing to 5.6 min.", "r²SCAN single point, 10 runs: from 29 s (8 atoms, 1,521 k-points) to 2.1 min (16 atoms, 169 k-points, cell with vacuum) on 16 vCPUs, summing to 12 min.", "Together these used 6.1 vCPU-hours.", "These runs were for 5 cuts of its faces together."]}}